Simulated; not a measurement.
{"formula": "Ca2AuN", "space_group": "Cmcm", "property": "vacancy", "of": {"defect": "N vacancy", "charge": 0}, "method": {"name": "r²SCAN supercell, relaxed in a fixed cell", "program": "dft", "known_error": "In 25 pure metals the vacancy's energy was 0.3 eV from the measured one on average and up to 1.1 eV off; no alloy or metallic compound was checked, and of magnetic compounds only two oxides, whose O vacancies were 0.3 and 0.9 eV too high."}, "notes": ["It is in a supercell of 72 atoms that repeats every 10.5 Å.", "In the compound the chemical potential of N is at most its element's, and wherever it is lower, the vacancy costs less by as much.", "The values leave out spin–orbit coupling."], "caution": "Some of these results are doubtful; see the notes after them.", "structure": {"cell": {"a": 3.532, "b": 18.121, "c": 4.915}, "sites": [["Ca", "4c", 0, 0.1044, 0.25], ["Ca", "4c", 0, 0.2838, 0.25], ["Au", "4c", 0, 0.4596, 0.25], ["N", "4c", 0, 0.6933, 0.25]], "relaxed_in": "r²SCAN", "starting_structure": "a measured one from the Crystallography Open Database"}, "values": {"formation_energy_with_its_atom_put_in_its_element_eV": 1.31, "the_same_with_no_atom_moved_eV": 2.39, "element_as": "N₂ molecules", "change_of_net_moment_muB": null}, "ground_state": {"method": "r²SCAN", "program": "dft", "energy_above_hull_meV_per_atom": 0, "magnetic_order": "none"}, "notes_on_the_results": {"notes": ["The energy with no atom moved is rough, since it adds the gain by relaxing as found on the relaxation's coarser k-points.", "Relaxing moves the nearest atoms: 6 Ca by 0.15 to 0.32 Å outwards. The only distance that shortens by 0.4 Å or more, to under 3.6 Å, is Au–Au, from 3.53 to 3.12 Å.", "The final run's finer k-points raised the vacancy's energy by 0.15 eV, which is included. A learned potential (PET-OMat) gave DFT its first guess, and found no other low minimum by pushing the atoms around this vacancy. From the undistorted crystal, DFT reached the same energy.", "It came out with a moment of 0.7 μB, which isn't settled, since r²SCAN gives false moments to some non-magnetic metals.", "The remaining notes are on the crystal's structure and ground state.", "The ground state's bands, in r²SCAN, touch or overlap only slightly, and that functional can close a real gap."]}, "run_times": {"this_property": ["The learned potential PET-OMat, relaxations of a supercell with a vacancy (71 atoms, 1 defect position): 29 s on 16 vCPUs (Intel Xeon).", "r²SCAN relaxation in a fixed cell, 5 runs (8 k-points): from 33 s (71 atoms, 5 steps) to 72 s (71 atoms, spin-polarised, 4 steps) on 16 vCPUs (AMD EPYC), summing to 4.4 min.", "r²SCAN single point, 11 runs: from 19 s (8 atoms, 324 k-points) to 3.0 min (71 atoms, 36 k-points, spin-polarised) on 16 vCPUs (AMD EPYC), summing to 14 min.", "r²SCAN single point (8 atoms, 72 k-points): 13 s on 4 vCPUs (AMD EPYC).", "Together these used 5.0 vCPU-hours.", "Its runs, timed or not, include those on the perfect crystal, but not any shared ones behind its element's energy."]}}